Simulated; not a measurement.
{"formula": "Ba8AuSb5", "space_group": "I-4", "property": "spin–orbit splittings at the band edges", "method": {"name": "r²SCAN with spin–orbit coupling", "program": "dft", "known_error": "In our tests on 11 semiconductors with no atom heavier than tellurium, r²SCAN's split-off energies were typically 5% under the measured ones (in Carrier and Wei, arXiv:cond-mat/0403409), while its gaps are usually too narrow, and its spin splittings have had only one test against measurement (Sakano et al., arXiv:1205.3005)."}, "notes": ["The bands, and so the gap, were made self-consistent with spin–orbit coupling, with no atom moved.", "Coordinates of k are in the reciprocal axes of the conventional cell.", "The remaining notes are on the crystal's structure and ground state.", "Without spin–orbit coupling, a narrow gap in r²SCAN+rVV10 of a compound of Sb, Te, Hg or Tl can be too wide as well as too narrow.", "With spin–orbit coupling a gap in r²SCAN+rVV10 is usually too narrow, so it needn't be nearer the real one than the gap without."], "values": {"r²SCAN_gap_without_the_coupling_eV": 0.94, "r²SCAN_gap_with_the_coupling_eV": 0.66, "valence_top_at": "near k = (0.27, 0.06, 0)", "conduction_bottom_at": "zone-boundary point k = (0.5, 0.5, 0.5)", "valence_spin_splitting_meV": 110, "conduction_spin_splitting_meV": 79}, "structure": {"cell": {"a": 10.411, "c": 10.387}, "sites": [["Ba", "8g", 0.0737, 0.1814, 0.3108], ["Ba", "8g", 0.0754, 0.3285, 0.9495], ["Au", "2a", 0, 0, 0], ["Sb", "2c", 0, 0.5, 0.25], ["Sb", "8g", 0.1285, 0.2518, 0.6286]], "relaxed_in": "r²SCAN+rVV10", "starting_structure": "a calculated one from the Alexandria database"}, "ground_state": {"method": "r²SCAN+rVV10", "program": "dft", "energy_above_hull_meV_per_atom": 0, "magnetic_order": "none"}, "notes_on_the_results": {"notes": ["Without the coupling, the conduction edge at the zone-boundary point k = (0.5, 0, 0.5) has three levels within 566 meV. With it, the second pair of levels there lies 387 meV higher than the first, and the third 668 meV higher. The closest fit to one threefold level has a split-off energy of 311 meV. That doesn't count as a value, since levels so far apart may be unrelated, and fit by chance.", "Without the coupling, the valence edge isn't a threefold level that lies clear of the other bands, so it gets no split-off energy.", "Spins at the valence edge: the band's two branches lie 114 meV apart. The edge lies 0.168 Å⁻¹ from Γ, where time reversal makes them meet, and 73 meV higher than the band there. The mean of the two branches is higher at the edge too, and without the coupling the edge already lies 0.18 Å⁻¹ from Γ. So it has been moved by something besides the splitting, and no linear coefficient describes it. Close to Γ the band's branches part by 2αk, with α of 0.49 eV Å across [0 0 1] and next to nothing along it, which doesn't count as the edge's.", "Spins at the conduction edge: the band's two branches lie 79 meV apart, with their spins along [0 0 1]. The edge is a valley away from the k-points at which time reversal makes them meet, so it has no linear coefficient. Of such points the band comes nearest to the edge at the zone-boundary point k = (0.5, 0, 0.5), 68 meV higher, near which its branches part by 2αk, with α of 0.51 eV Å roughly along [1 0 3], 0.22 roughly along [0 1 0], and next to nothing at right angles to both."]}, "run_times": {"this_property": ["r²SCAN single point, 2 runs (14 atoms): 16 s (3×3×3 k-mesh) and 35 s (4×4×4 k-mesh) on 4 vCPUs (Intel Xeon).", "r²SCAN single point with band energies, 4 runs (14 atoms, 45 k-points): from 31 s (bands at 32 k-points) to 69 s (bands at 15 k-points) on 4 vCPUs, summing to 3.5 min.", "r²SCAN+SOC single point with band energies (14 atoms, 3×3×3 k-mesh, with a search for the band edges over many further k-points): 99 s on 16 vCPUs (AMD EPYC).", "Together these used 44 vCPU-minutes."]}}